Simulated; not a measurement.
{"formula": "Li4GeIrO6", "space_group": "C2", "property": "Bader charges", "method": {"name": "r²SCAN, with Bader's analysis of the density", "program": "our DFT code", "known_error": "In our tests on over 100 crystals, our DFT code's and VASP's mean charges of an element differed by 0.01 e in the median, and by about 0.3 e at most, in perchlorates, where our DFT code's match a calculation with all the electrons."}, "notes": ["Sites are numbered by element in the order of the structure's list, and are given only where an element's atoms differ by 0.05 e or more.", "A Bader charge is not an oxidation state: in a salt it's usually smaller, and in an alloy it also counts how the atoms share the space.", "Our own script averages the atoms' charges, and gives any maximum of the density on a bond between two like atoms of a non-metal or metalloid to those atoms.", "The values leave out spin–orbit coupling.", "The remaining notes are on the crystal's structure and ground state.", "The ground state's two gaps alone don't show whether spin–orbit coupling has inverted the bands.", "The magnetic orders were compared without spin–orbit coupling, which is strong on Ir, and can change which is lowest.", "r²SCAN can choose the wrong magnetic order, or give one to a crystal that really has none."], "caution": "The crystal's structure or ground state is in some doubt; see the notes after the results.", "structure": {"cell": {"a": 5.124, "b": 8.726, "c": 5.053, "beta": 110.35}, "sites": [["Li", "2a", 0, 0, 0], ["Li", "2a", 0, 0.3208, 0], ["Li", "2a", 0, 0.6697, 0], ["Li", "2b", 0, 0.168, 0.5], ["Ge", "2b", 0, 0.4962, 0.5], ["Ir", "2b", 0, 0.8342, 0.5], ["O", "4c", 0.2241, 0.657, 0.7272], ["O", "4c", 0.2348, 0.4892, 0.2756], ["O", "4c", 0.2397, 0.3451, 0.7297]], "relaxed_in": "r²SCAN", "starting_structure": "a calculated one from the Open Quantum Materials Database"}, "values": {"mean_charges_e": {"Li": 0.9, "Ge": 2.46, "Ir": 1.68, "O": -1.29}, "charges_of_unlike_sites_e": {"O1": -1.32, "O2": -1.24, "O3": -1.31}, "mean_basin_volumes_Å3": {"Li": 2.9, "Ge": 6.1, "Ir": 12.2, "O": 12.7}}, "ground_state": {"method": "r²SCAN", "program": "our DFT code", "energy_above_hull_meV_per_atom": 17, "magnetic_order": "antiferromagnetic"}, "notes_on_the_results": {"notes": ["The remaining notes are on the crystal's structure and ground state.", "Without a U, the gap in r²SCAN of a compound with moments on an open d shell can be several times too narrow."]}, "run_times": {"this_property": ["Our DFT code, r²SCAN single point with Bader charges (24 atoms, 432 k-points, spin-polarised): 89 s on 16 vCPUs (Intel Xeon)."]}}